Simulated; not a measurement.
{"formula": "CoAgZn6", "space_group": "Pmm2", "property": "magnetocrystalline anisotropy and orbital moments", "method": {"name": "r²SCAN with spin–orbit coupling, in the projected form, by second variation, summed by tetrahedra", "program": "dft", "known_error": "On 20 ferromagnetic metals in our tests, given their measured structures and orders, it had the measured easy direction for 16 and the anisotropy constant within a factor of two for 10, but another order can reverse its sign. r²SCAN has no unique form for spins that can tilt. On 60 random magnets with small cells, in the DFT code but with smearing, older PAW data and coarser k-meshes, the spin–orbit part in its multicollinear form, which we trust less, differed from the projected form's by a median of 21%, and had the other sign for 6. In the projected form, second variation came within 10% of self-consistent runs for 56 of the 58 of those that had both."}, "notes": ["In the calculated order, spins are opposed in all of the Co–Co pairs at 4.24 Å and in none at 4.82 Å. The real crystal's pattern can be another.", "The anisotropy is for 0 K, and includes the dipolar energy. We haven't tested the orbital moments against measurements.", "The remaining notes are on the crystal's structure and ground state.", "r²SCAN puts the magnetic metals Cr, Fe and Co too low in energy beside many of their compounds, so one that has been made can seem unstable, most of all where that element is among its competing phases.", "r²SCAN can give a metal moments that are too large, or that the real one lacks, and can choose the wrong order."], "caution": "Some of these results are doubtful; see the notes after them.", "values": {"anisotropy_constant_MJ_per_m3": 0.006, "anisotropy_energy_meV_per_magnetic_atom": 0.0041, "easy_axis": "b", "hard_axis": "a", "direction_is_clear_of_the_k_point_error": false, "orbital_moments_μB": {"spins along b": {"Co": 0.085}, "spins along c": {"Co": 0.088}}}, "structure": {"cell": {"a": 4.239, "b": 5.415, "c": 4.817}, "sites": [["Co", "1a", 0, 0, 0], ["Ag", "1d", 0.5, 0.5, 0.3219], ["Zn", "1b", 0, 0.5, 0.9766], ["Zn", "1c", 0.5, 0, 0.3007], ["Zn", "2g", 0, 0.233, 0.5037], ["Zn", "2h", 0.5, 0.2399, 0.8272]], "relaxed_in": "r²SCAN", "starting_structure": "a calculated one from the Open Quantum Materials Database"}, "ground_state": {"method": "r²SCAN", "program": "dft", "energy_above_hull_meV_per_atom": 58, "magnetic_order": "antiferromagnetic"}, "notes_on_the_results": {"notes": ["Spin–orbit coupling is added to the collinear state by second variation. In r²SCAN the spin moments within atomic spheres are Co ±1.51 μB.", "The easiest direction comes out as b. Spins along c cost 0.0041 meV per magnetic atom more, and along a, the hardest, 0.0137. The barrier between the first two is K = 0.0060 MJ/m³, to within about 0.0106 from the k-points and how they are summed. K is too near its error, so which direction is easier isn't settled.", "In meV per magnetic atom, the energy along c less that along b is made of +0.0069 from spin–orbit coupling in second variation with smearing, −0.0006 from removing the smearing and −0.0021 from the dipolar fields between the atoms (without a sample's shape). Half the change in each element's spin–orbit energy is Co +0.0214, Ag −0.0129, Zn +0.0000. That splits what two elements cause together equally between them, and would add up to the first part if second order were exact.", "Orbital moments are means over a site's atoms, projected on orthogonalised (Löwdin) atomic orbitals, in second variation, and positive where parallel to the atom's spin.", "The elements' parts nearly cancel, so second variation may be far off a self-consistent result.", "The dipolar part is summed over the spin density of the run without spin–orbit coupling. It leaves out each atom's field on itself, taking an atom to be all the points that lie nearest to it. With touching spheres as the atoms, it would be −0.0019 meV per magnetic atom, in place of −0.0021.", "In its projected form, r²SCAN sees the spin density only along the direction that is being tested, so a tilt of the spins away from that direction has no exchange field.", "The finest k-mesh has 1,728 points. The directions' energies are summed on it by tetrahedra, which have no smearing but converge more slowly with the k-mesh. The density, the spin and orbital moments and the elements' shares have a Gaussian smearing of 0.1 eV. The PAW data and the cutoff, of 561 eV, are the defaults of the DFT code.", "The remaining notes are on the crystal's structure and ground state.", "Against the structure on which the magnetic orders were first compared, the lowest one's relaxation strains the crystal by up to 2.4% and shifts atoms by up to 0.06 Å."]}, "run_times": {"this_property": ["r²SCAN single point (16 atoms, 216 k-points, spin-polarised): 1.7 min on 8 vCPUs (Intel Xeon).", "NumPy and SciPy, dipolar sum over the spin density: 10 s on 8 vCPUs (Intel Xeon).", "r²SCAN single point with force-theorem magnetic anisotropy, continued from the converged state (16 atoms, 216 k-points, 1,728-point k-mesh for the non-self-consistent bands, spin-polarised): 14 min on 8 vCPUs (Intel Xeon).", "Together these used 2.1 vCPU-hours."]}}